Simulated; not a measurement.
{"formula": "CdAl2Se4", "space_group": "I-4", "property": "quasiparticle band gap", "method": {"name": "G₀W₀ from r²SCAN, without phonons or spin–orbit coupling, but for the values that name the coupling", "program": "dft", "known_error": "In our tests on 44 semiconductors without heavy atoms, none an oxide, G₀W₀ from r²SCAN missed the measured band gap by 0.15 eV on average, and was more often too wide."}, "notes": ["For the gap with spin–orbit coupling, each band edge is moved as the coupling moves it in r²SCAN.", "Excitons absorb light below this gap: by some tens of meV in a covalent semiconductor, by up to several tenths of an eV in an oxide, and by 1 to 4 eV where molecular ions or separate groups, such as NO₂⁻ or VO₄³⁻, hold them.", "The DFT code gives the quasiparticle levels, and our own scripts extrapolate them in plane waves and k-points and interpolate them onto a denser mesh of k-points.", "Coordinates of k are in the reciprocal axes of the conventional cell."], "caution": "Some of these results are doubtful; see the notes after them.", "structure": {"cell": {"a": 5.774, "c": 10.72}, "sites": [["Cd", "2a", 0, 0, 0], ["Al", "2b", 0, 0, 0.5], ["Al", "2c", 0, 0.5, 0.25], ["Se", "8g", 0.2343, 0.228, 0.3623]], "relaxed_in": "r²SCAN+rVV10", "starting_structure": "a measured one from the Crystallography Open Database"}, "values": {"band_gap_eV": 3.71, "gap_type": "direct, or nearly so", "valence_top_at": "Γ", "conduction_bottom_at": "Γ", "least_direct_gap_eV": 3.71, "numerical_error_eV": 0.07, "quasiparticle_weight_at_valence_top": 0.78, "quasiparticle_weight_at_conduction_bottom": 0.81, "gap_between_the_same_states_in_r²SCAN_eV": 2.72, "gap_between_the_same_states_with_bare_exchange_eV": 8.9, "band_gap_with_spin_orbit_eV": 3.58, "gap_type_with_spin_orbit": "direct", "least_direct_gap_with_spin_orbit_eV": 3.58}, "measured": ["Measured: band gap 3.08 eV (13 K, optical energy gap).", "Measured: band gap 2.95 eV (single crystal, 295 K, transmittance and reflectance).", "Measured: band gap 3.07 eV (single crystal, 85 K, transmittance and reflectance)."], "ground_state": {"method": "r²SCAN+rVV10", "program": "dft", "energy_above_hull_meV_per_atom": 0, "band_gap_eV": 2.68, "magnetic_order": "none"}, "notes_on_the_results": {"notes": ["G₀W₀ starts from r²SCAN without rVV10, whose gap on this structure is 2.72 eV.", "Other k-points, in another valley or along a flat band, lie so near an edge in energy that whether the gap is direct is too close to tell. Taken at face value, the valence band is 0.01 eV lower at a point near k = (0.2, 0, 0.33) than at Γ.", "On 32 k-points, with the screening and the empty bands cut off at 100 eV, G₀W₀'s gap is an unconverged 3.59 eV. Extrapolating the mesh, from 16 and 32 points, changes that by +0.05 eV. Extrapolating the basis, by runs with harder PAW files and cutoffs of up to 260 eV on a coarser mesh, and by a remainder that is fitted to higher cutoffs in small cells, changes it by +0.07 eV. The numerical error is about ±0.07 eV, mostly from the basis.", "The remaining notes are on the crystal's structure and ground state.", "Learned potentials relaxed some other structures of this formula and put them higher, and DFT didn't calculate them, so one may still be lower."]}, "run_times": {"this_property": ["G₀W₀@r²SCAN quasiparticle energies with their ground state, 5 runs (7 atoms): from 7 s (4 k-points, 451 bands, 100 eV screening cutoff) to 29 s (32 k-points, 451 bands, 100 eV screening cutoff) on 4 vCPUs (AMD EPYC), summing to 82 s.", "G₀W₀@r²SCAN quasiparticle energies with their ground state (7 atoms, 4 k-points, 1,754 bands, 260 eV screening cutoff): 16 s on 16 vCPUs (AMD EPYC).", "r²SCAN+rVV10 single point with band energies (7 atoms, 4×4×4 k-mesh, bands at 6 k-points): 7 s on 4 vCPUs (AMD EPYC).", "r²SCAN single point, 2 runs (7 atoms): 7 s (4×4×4 k-mesh) and 17 s (245 k-points) on 4 vCPUs (AMD EPYC).", "r²SCAN single point with band energies, 2 runs (7 atoms, 4×4×4 k-mesh): 10 s (bands at 18 k-points) and 16 s (bands at 62 k-points) on 4 vCPUs (AMD EPYC).", "r²SCAN+SOC single point with band energies (7 atoms, 4×4×4 k-mesh, with a search for the band edges over many further k-points): 7 s on 16 vCPUs (AMD EPYC).", "Together these used 15 vCPU-minutes."]}}